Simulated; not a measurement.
{"formula": "Bi4Ti3O12", "space_group": "Cc", "property": "large polarons", "method": {"name": "r²SCAN, by Fröhlich's model and Feynman's solution of it, from the band masses, the Born charges and the vibrations at Γ", "program": "dft", "known_error": "In our tests on six simple semiconductors and halides, the electrons' coupling lay within 20% of the value that follows from measurements in five (listed by Devreese, arXiv:cond-mat/0004497) and was half of it in CuCl (whose measured phonon we took from memory), and holes, edges of d or f bands and compounds of Pb, Bi or Po weren't tested."}, "notes": ["Spin–orbit coupling is left out. Where an edge is made of the levels of Bi, other than s levels, it can change that carrier's mass severalfold, and the other values change with the mass.", "Masses are in electron masses, at the polar phonons' energy from each band edge, and α is the Fröhlich coupling. The model leaves out short-range forces, which can trap a carrier whatever its α.", "Here k is in the reciprocal vectors of the cell that is given.", "The remaining notes are on the crystal's structure and ground state.", "With spin–orbit coupling a gap in r²SCAN is usually too narrow, so it needn't be nearer the real one than the gap without."], "caution": "The crystal's structure or ground state is in some doubt; see the notes after the results.", "values": {"electron_frohlich_coupling": null, "electron_polaron_binding_meV": null, "electron_polaron_mass_m_e": null, "hole_frohlich_coupling": 5.05, "hole_polaron_binding_meV": 299, "hole_polaron_mass_m_e": null, "mean_longitudinal_polar_phonon_meV": 56}, "structure": {"cell": {"a": 33.182, "b": 5.397, "c": 5.457, "beta": 90.08}, "sites": [["Bi", "4a", 0, 0.2411, 0], ["Bi", "4a", 0.0768, 0.2506, 0.4926], ["Bi", "4a", 0.2231, 0.2552, 0.474], ["Bi", "4a", 0.3564, 0.2501, 0.4682], ["Ti", "4a", 0.161, 0.2487, 0.9239], ["Ti", "4a", 0.2917, 0.2468, 0.9266], ["Ti", "4a", 0.4182, 0.2478, 0.921], ["O", "4a", 0.0394, 0.4969, 0.2196], ["O", "4a", 0.0395, 0.0021, 0.7149], ["O", "4a", 0.1088, 0.2155, 0.9177], ["O", "4a", 0.1687, 0.4665, 0.6263], ["O", "4a", 0.1787, 0.0148, 0.1738], ["O", "4a", 0.234, 0.3142, 0.879], ["O", "4a", 0.2844, 0.0405, 0.6053], ["O", "4a", 0.3014, 0.4702, 0.1718], ["O", "4a", 0.3503, 0.1766, 0.8757], ["O", "4a", 0.4014, 0.4706, 0.1771], ["O", "4a", 0.4148, 0.0499, 0.6033], ["O", "4a", 0.471, 0.301, 0.9094]], "relaxed_in": "r²SCAN", "starting_structure": "a calculated one from the Materials Project"}, "ground_state": {"method": "r²SCAN", "program": "dft", "energy_above_hull_meV_per_atom": 0, "magnetic_order": "none"}, "notes_on_the_results": {"notes": ["ε∞ is 6.25 and ε₀ is 95.4, and 1/ε∞ − 1/ε₀, as a mean over directions, is 0.149. The longitudinal polar modes that screen most lie between 18 and 99 meV. One mean stands for them only roughly.", "Electrons, at Γ: by our interpolation, one of their bands is flat, or curves the other way, in some direction, so no mass is given, and the model isn't applied.", "Holes, at a point near k = (1, 0.27, 0): the conductivity mass is 4.2, and α uses ⟨√m⟩² = 4.0. Summed over the polar modes, α is 5.05, and with a mean phonon of 55 meV the length √(ħ/2mω) is 4.2 Å. The polaron is bound by 299 meV, and its mass is 27. With the band's anisotropy, the coupling adds to the polaron's mass, to first order, as α = 6.72 would in a round band. By direction and band, the masses run from about 1.3 to 36 or more, so one mass stands for them only roughly. The polaron's mass counts as no value, since at so strong a coupling it rises steeply with any error in α, and the carrier may trap itself. Another valley at a point near k = (0.45, 0.46, −0.47), 0.06 eV further from the gap, is left out.", "Each band within 0.12 eV of an edge is calculated out to 0.4 Å⁻¹ from it, and interpolated smoothly between the calculated directions. The conductivity mass is from the carriers' mean squared speed in those bands, by Boltzmann's weights. Their kT is set to two fifths of the phonons' energy, so that a parabolic band's current would be carried at that energy.", "For the coupling and the range of masses, a band is taken as a parabola in each direction, which understates α and the polaron's mass where it flattens further out. Where it doesn't reach the phonons' energy, the parabola is fitted where it comes nearest to that, and is rough. In the coupling, a split-off band counts by its Boltzmann factor at 300 K, or is left out if it's over 0.04 eV away and flat in some direction. A polaron's mass is the conductivity mass times the factor that Feynman's whole solution gives for the ellipsoid that best fits its band.", "The remaining notes are on the crystal's structure and ground state.", "The ground state's band edges weren't searched for again with spin–orbit coupling, so its gap with that may be too wide.", "Without spin–orbit coupling, a wide gap in r²SCAN of an oxide of Bi is typically within about 10% of the measured edge of absorption."]}, "run_times": {"this_property": ["r²SCAN DFPT Γ-point phonons, permittivity and Born charges with their ground state (38 atoms, 30 k-points, further k-points of its own for the field's response): 6.5 min on 16 vCPUs (AMD EPYC).", "r²SCAN DFPT Γ-point phonons with their ground state (38 atoms, 120 k-points): 26 min on 16 vCPUs (AMD EPYC).", "r²SCAN single point with band energies, 5 runs (38 atoms, 25 k-points): from 23 s (bands at 23 k-points) to 2.2 min (bands at 196 k-points) on 16 vCPUs (AMD EPYC), summing to 5.0 min.", "r²SCAN single point with band energies (38 atoms, 25 k-points, bands at 169 k-points): 2.1 min on 16 vCPUs (Intel Xeon).", "Together these used 10 vCPU-hours."]}}